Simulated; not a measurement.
{"material": "amorphous B₄₅Si₃₂P₂₃ oxide", "nominal_atomic_percent": {"B": 15.57, "O": 65.4, "P": 7.96, "Si": 11.07}, "how_its_cells_were_made": "The learned potential PET-MAD-S 1.6 cooled 6 melts of about 100 atoms (starting temperature 3900 to 4500 K) at 110 to 120 K/ps, with its pressure corrected to DFT's, to 45% of their starting temperature, and then to 300 K in a few ps. VASP, in r²SCAN+rVV10 without spin, then relaxed each glass's atoms and volume at 0 K. Springs kept the hot anions from pairing. So fast a quench leaves more disorder than a real glass has, and the composition may really crystallise or unmix.", "cell": "Number 1 of 6. One cell's values scatter about the glass's.", "atoms_in_the_cell": {"B": 16, "O": 66, "P": 8, "Si": 11}, "structure": {"method": "A learned potential's quench, last relaxed in r²SCAN+rVV10 by our DFT code.", "cubic_cell_side_angstrom": 11.093, "positions_angstrom": {"B": [[0.31, 9.71, 10.49], [2.5, 1.38, 3.34], [9.76, 6.14, 9.53], [9.49, 10.92, 0.33], [2.84, 4.69, 9.17], [4.46, 5.76, 5.47], [2.72, 7.66, 5.51], [6.35, 1.51, 4.19], [0.96, 5.75, 10.46], [10.71, 10.77, 8.32], [9.33, 5.95, 7.07], [10.26, 10.52, 4.08], [3.99, 8.15, 1.57], [5.78, 0.41, 2.03], [3.25, 2.94, 7.39], [8.57, 8.7, 3.58]], "O": [[6.49, 1.43, 1.4], [0.38, 6.55, 3.91], [2.6, 1.89, 7.97], [2.95, 10.88, 10.52], [1.89, 4.06, 1.57], [0.63, 4.69, 5.83], [10.01, 5.49, 2.09], [9.68, 2.99, 5.4], [2.69, 8.89, 4.96], [0.07, 7.78, 1.81], [7.23, 1.25, 9.93], [5.74, 0.56, 3.44], [3.25, 2.44, 3.74], [3.98, 2.71, 6.27], [9.24, 7.51, 3.39], [10.78, 10.4, 0.37], [10.16, 0.76, 4.3], [9.99, 5.77, 8.26], [3.99, 4.77, 4.67], [8.53, 6.73, 9.92], [1.03, 2.15, 5.92], [2.54, 0.16, 3.92], [7.97, 9.42, 5.98], [3.14, 4.19, 7.93], [0.25, 0.86, 8.2], [3.9, 6.99, 5.5], [10.0, 6.58, 6.07], [10.81, 2.86, 1.25], [8.25, 3.09, 0.41], [0.3, 9.84, 4.39], [6.16, 5.24, 2.35], [6.68, 7.61, 1.44], [3.86, 4.96, 10.02], [1.17, 8.68, 10.87], [1.76, 10.83, 6.42], [9.17, 9.89, 3.53], [2.52, 8.19, 1.91], [5.67, 3.21, 10.77], [6.57, 7.08, 8.27], [9.22, 0.8, 1.22], [6.17, 4.59, 8.63], [1.59, 7.12, 6.11], [0.45, 3.41, 3.6], [8.81, 2.66, 2.98], [5.47, 10.67, 10.27], [5.78, 2.73, 4.44], [10.71, 6.04, 10.48], [4.8, 8.64, 2.74], [8.67, 8.43, 8.21], [6.94, 8.75, 10.04], [0.03, 9.79, 9.17], [5.56, 5.55, 6.26], [6.64, 10.11, 1.72], [4.25, 8.92, 0.4], [1.54, 1.61, 2.35], [9.66, 10.56, 7.44], [7.58, 1.29, 4.8], [4.48, 0.12, 1.43], [7.28, 10.49, 8.21], [1.54, 5.01, 9.49], [8.6, 10.38, 10.56], [8.07, 5.48, 6.89], [7.18, 8.59, 3.63], [4.34, 6.76, 1.37], [1.71, 6.41, 0.35], [6.09, 5.84, 10.95]], "P": [[8.33, 9.77, 7.34], [4.2, 10.47, 0.08], [10.41, 6.7, 2.78], [5.79, 6.23, 1.36], [7.62, 7.76, 9.18], [6.29, 8.81, 2.39], [1.4, 7.77, 0.98], [0.98, 3.08, 2.14]], "Si": [[4.27, 3.17, 4.75], [8.99, 1.91, 4.38], [1.43, 1.15, 7.13], [6.88, 2.22, 0.07], [7.09, 10.68, 9.89], [6.58, 5.62, 7.46], [0.39, 6.25, 5.53], [5.44, 4.62, 10.08], [1.81, 10.23, 4.91], [9.26, 2.4, 1.46], [0.17, 3.28, 5.19]]}}, "density": {"method": "The volume that VASP's r²SCAN+rVV10 gave after the learned potential's quench.", "known_error": "It was 4% from the measured density (root mean square) in 45 oxide glasses and dense films.", "g_per_cm3": 2.17}, "thermal_conductivity": {"method": "Calculated by the harmonic theory of Allen and Feldman, in r²SCAN+rVV10 without spin, by our plane-wave PAW DFT code. That relaxed the cell's atoms again at its volume, to 0.003 eV/Å, and found its force constants by perturbation theory, at 500 eV and Γ. They were interpolated to 4×4×4 wavevectors, with the long-ranged forces of the Born charges. A mode's diffusivity sums its couplings to the others by the heat flux, and we gave that sum's delta function a Gaussian's standard deviation of 1.7 meV, which is four spacings of the lower half of the modes. The modes have Bose–Einstein statistics, and the structure is frozen at every temperature. Anharmonicity, the long free paths of sound waves, any electrons' heat and a film's interfaces are left out.", "known_error": "It usually reads low, and it failed its check on films. For about 55 bulk oxide glasses at room temperature, it gave a median 0.8 of the measured value, and 0.65 to 1.1 for eight in ten. About a quarter of those were measured as diffusivities, which we multiplied by our own heat capacities. For 19 oxide and nitride films the median was 0.8 too, but that range was 0.5 to 1.6, and it predicted the changes between one laboratory's films no better than assuming none. In–Zn and In–Ga–Zn oxides read 0.45 to 0.75, and no oxide of Hf or Zr could be checked. Other temperatures are nearly unchecked, and the cold values can be much lower still, as Si₃N₄'s was at 100 K.", "at_300_k_w_per_m_k": 0.642, "along_x_y_and_z_at_300_k_w_per_m_k": [0.733, 0.69, 0.503], "by_temperature_w_per_m_k": {"100 K": 0.312, "150 K": 0.429, "200 K": 0.518, "250 K": 0.586, "300 K": 0.642, "400 K": 0.725, "500 K": 0.782, "600 K": 0.823}}, "dielectric_response": {"method": "Perturbation theory in r²SCAN+rVV10 by our DFT code, on a shifted 2×2×2 mesh, with the ions' part from the harmonic modes at Γ. One soft mode can dominate that part in a cell.", "known_error": "These weren't themselves checked against measurements. In 356 oxide cells both constants were a median 2% above those of a method in VASP, whose static constant erred by about 25% against measured oxides. That one was 1.6 to 1.8 times too high for five of nine films with much La or Zr, and only 0.4 to 0.6 of the four highest measured constants, those of Nb₂O₅, SrTa₂O₆, LaLuO₃ and a bismuth borate.", "electronic_dielectric_constant": 2.2, "static_dielectric_constant": 3.92, "mean_born_charges_e": {"B": 2.37, "O": -1.54, "P": 3.41, "Si": 3.32}}, "run_times": ["r²SCAN+rVV10 relaxation, perturbation theory with a field and Allen–Feldman sums in our DFT code (101 atoms): 399 s on 16 vCPUs (AMD EPYC)."]}